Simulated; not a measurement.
{"formula": "HfNiPd", "space_group": "Amm2", "property": "plasma frequency and Fermi velocity", "method": {"name": "r²SCAN", "program": "The DFT code and BoltzTraP2 26.3.1", "known_error": "In our tests on 28 metals, its plasma frequencies missed the measured ones by 13% in the median and were mostly too high, most of all in the magnets Fe and FeSn, at 1.7 and 2.6 times the measured."}, "notes": ["BoltzTraP2 interpolated the bands from 369 irreducible k-points. The sums over the Fermi surface are at 300 K, without spin–orbit coupling. The plasma frequency is Drude's, unscreened. All electrons are taken to have one mean free path λ, which isn't calculated. Correlations that make electrons heavier are left out."], "structure": {"cell": {"a": 4.015, "b": 3.614, "c": 12.686}, "sites": [["Hf", "2a", 0, 0, 0], ["Hf", "2b", 0.5, 0, 0.2024], ["Ni", "2a", 0, 0, 0.3422], ["Ni", "2a", 0, 0, 0.6799], ["Pd", "2b", 0.5, 0, 0.5306], ["Pd", "2b", 0.5, 0, 0.8544]], "relaxed_in": "r²SCAN", "starting_structure": "a calculated one from the Alexandria database"}, "values": {"plasma_frequency_eV": 3.57, "rms_fermi_velocity_1e5_m_per_s": 4.63, "resistivity_times_mean_free_path_1e-16_ohm_m2": 20.1, "lowest_plasma_frequency_eV": 2.01, "highest_plasma_frequency_eV": 4.37, "resistivity_times_mean_free_path_along_best_axis_1e-16_ohm_m2": 13.6, "resistivity_times_mean_free_path_along_worst_axis_1e-16_ohm_m2": 57.6}, "ground_state": {"method": "r²SCAN", "program": "dft", "energy_above_hull_meV_per_atom": 101, "magnetic_order": "none"}, "notes_on_the_results": {"notes": ["The plasma frequency is 4.37 eV along b, 3.88 along a and 2.01 along c, with a root mean square of 3.57. On their own k-mesh, these sums have 0.35 states per eV and atom at the Fermi level.", "The resistivity times λ is 13.6 × 10⁻¹⁶ Ω m² along b, 17.1 along a and 57.6 along c, with a harmonic mean of 20.1."]}, "run_times": {"this_property": ["r²SCAN single point with band energies, 2 runs (6 atoms, 450 k-points): 39 s (bands at 156 k-points) and 57 s (bands at 320 k-points) on 4 vCPUs (Intel Xeon).", "r²SCAN single point with band energies (6 atoms, 450 k-points, bands at 369 k-points): 9 s on 16 vCPUs (AMD EPYC).", "BoltzTraP2, band interpolation and Boltzmann transport, 2 runs (6 atoms, 5 bands): 6 s (156 irreducible k-points) and 6 s (369 irreducible k-points) on 4 vCPUs (AMD EPYC).", "Together these used 9.6 vCPU-minutes."]}}